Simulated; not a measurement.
{"property": "adsorption energy", "adsorbate": "CCl4", "adsorbate_name": "carbon tetrachloride", "adsorbate_formula": "CCl4", "surface": "α-cristobalite SiO₂(101) with 4.9 single silanols per nm²", "series": ["Adsorption of chlorinating gases on α-cristobalite SiO₂(101) with 4.9 single silanols per nm², changing the gas", "Adsorption of compounds of C on α-cristobalite SiO₂(101) with 4.9 single silanols per nm², changing the ligands", "Adsorption of the compounds MCl4 on α-cristobalite SiO₂(101) with 4.9 single silanols per nm², changing the central atom M", "Adsorption of CCl4 on the metals, nitrides and oxides that meet in selective deposition, changing the surface"], "definition": "The energy of the slab with one adsorbate, less those of the relaxed clean slab and the free adsorbate, so that a negative one means binding. It has no zero-point, thermal or spin–orbit term.", "method": "Plane-wave PAW DFT, with a dipole correction and Gaussian smearing of 0.01 eV, extrapolated to none. r²SCAN+rVV10 relaxed the slabs at a cutoff of 570 eV with the Γ point. rev-vdW-DF2, RPBE-D3, HSE06-D3 and ωB97M-V are self-consistent single points on those structures, at 510 eV (570 for ωB97M-V). D3 is the dftd3 library's, with zero damping for RPBE and Becke–Johnson damping for HSE06. The free adsorbate is in a box, at Γ. The DFT code's cutoffs are the middle of a smooth edge, and its single points have its search for lower electronic states. The slab's runs have no spin, and that with the adsorbate was tested for a magnetic state.", "slab": "The slab was cut from the bulk crystal, with two sheets of tetrahedra. Its lowest layers are held at the bulk's places, and their cut bonds are capped with H. Its top was annealed with the learned potential PET-MAD-S 1.6, and r²SCAN+rVV10 then chose among several forms. Its cell has 64 O, 32 Si and 16 H, and one adsorbate on one side, which is 0.61 per nm².", "search": "The learned potential PET-MAD with D3 and another learned potential proposed poses from 208 starts and 48 further moves. DFT took a few steps in 10 trials, and went on to relax 4. The search was for the whole molecule, and didn't look for its reactions, whose products may lie much lower. Starts were put in contact, so a barrier may lie between the gas and a structure here.", "known_errors": "Against 14 measured energies of small molecules on hydroxylated silica, r²SCAN+rVV10 failed our check. It missed them by 0.51 eV on average (95% of their mean), mostly binding too strongly, and changes between like cases by 0.30 eV (326%). The other methods' errors in the energies were 83% in rev-vdW-DF2, 78% in RPBE-D3, 101% in HSE06-D3 and 93% in ωB97M-V. All but one of those cases set a powder against the best site of a small patch of glass, which has deep hollows and strained Si. They leave out additions across a Si–O bond, by a rule made after the first results. On quartz, the one crystal, r²SCAN+rVV10's error was 5%. None of those adsorbates had Cl. In 76 adsorptions of molecules on silicon and, less often, its oxide and nitride, mostly weak ones, the mean differences from our values corrected to CCSD(T) were 8% (0.05 eV) for r²SCAN+rVV10, 10% for rev-vdW-DF2, 12% for ωB97M-V, 15% for RPBE-D3 and 17% for HSE06-D3. In 70 random cases, two searches that were at least as thorough as this one differed by over 0.05 eV in five (by up to 1.2 eV, or about 50%), and in a sixth only one of them found a minimum with the molecule whole. So a lower structure is missed in a few per cent or more. In 25 cases, 1.3 to 2 times the area moved the energy by 0.02 eV on average (1%), and 0.19 at most. In 27 cases on nine crystalline faces, a slab half as thick again moved it by 0.01 eV on average (1%) and 0.08 at most, but on rutile TiO₂(110) the thickness moved it by up to 0.3 eV (12%).", "adsorption_energy_eV": {"r²SCAN+rVV10": -0.42, "rev-vdW-DF2": -0.34, "RPBE-D3": -0.33, "HSE06-D3": -0.45, "ωB97M-V": -0.43}, "agreement": "The 5 functionals agree on the sign. They span 0.12 eV, or 29% of r²SCAN+rVV10's value.", "in_r²SCAN+rVV10": {"geometry": {"about": "A bond here is a distance within 0.4 Å of the sum of two covalent radii, or 0.3 Å with H.", "binding": "No atom of it is within bonding distance of the surface. It accepts 1 hydrogen bond.", "hydrogen_bonds_ang": [{"surface O–H···Cl": 2.59}], "height_of_its_lowest_Cl_over_the_outermost_O_ang": 0.96, "its_most_changed_bonds_free_and_adsorbed_ang": {"C–Cl": [[1.772, 1.787], [1.772, 1.761], [1.772, 1.78], [1.772, 1.768]]}, "largest_move_in_the_slab_but_for_H_ang": {"O": 0.37}, "shortest_distance_to_its_periodic_images_ang": 10.04}, "parts_of_the_energy_eV": {"straining_the_slab": 0.07, "straining_the_adsorbate": 0.0, "joining_the_two_in_those_shapes": -0.49}, "rVV10's_term_within_the_whole_eV": -0.26, "bader_charges_e": {"net_on_the_adsorbate's_atoms": 0.01, "at_its_closest_bonds_before_and_after": {"surface H (which had bonds to 1 O)": [0.62, 0.61], "adsorbate Cl (which had bonds to 1 C)": [-0.13, -0.14]}}, "dipole_of_the_free_adsorbate_debye": 0.0, "shift_of_the_vacuum_level_on_adsorption_eV": -0.17, "vibrations": {"about": "Harmonic and unscaled. The slab is fixed. Modes against the surface are rough, and those under 100 cm⁻¹ aren't listed.", "free_per_cm": [741, 738, 738, 457, 314, 314, 314, 216, 216], "adsorbed_per_cm": [759, 735, 714, 454, 320, 316, 312, 224, 219], "change_of_zero_point_energy_on_adsorption_eV": 0.01}, "other_relaxed_structures": [{"binding": "No atom of it is within bonding distance of the surface, and it has no ordinary hydrogen bond.", "energy_from_the_same_zero_eV": -0.41}], "structure": {"about": "In Å, from the slab's nearest atom, with z along the outward normal.", "cell_ang": [[12.857, 0.0, 0.0], [-2.052, 12.692, 0.0], [0.0, 0.0, 25.0]], "adsorbate": ["C -0.09 -2.41 1.80", "Cl -1.39 -2.10 0.61", "Cl 0.03 -0.99 2.87", "Cl 1.45 -2.64 0.97", "Cl -0.49 -3.84 2.74"], "nearest_atoms_of_the_slab": ["H 0.00 0.00 0.00", "O 4.06 -2.80 -0.67", "O -0.07 -4.04 -1.74", "O 1.06 -1.66 -2.26", "O 0.38 0.46 -0.75", "O -1.29 -0.70 -2.55", "H 3.34 0.08 -0.13", "O -3.77 -0.85 -1.71", "O -2.67 -4.14 -2.17", "H 4.94 -2.62 -0.31", "Si 0.23 -0.28 -2.20", "Si 0.96 -3.22 -2.68", "O -1.71 -5.72 -0.38", "O 2.43 -3.83 -2.47", "Si -1.36 -5.02 -1.81"]}}, "orbital_levels_from_the_vacuum_eV": {"about": "A thin slab's edges differ from a thick crystal's, and may be those of either face. An empty level within 1.2 eV of the vacuum is left out.", "r²SCAN+rVV10": {"clean_slab_over_the_whole_zone": {"highest_filled": -8.31, "lowest_empty": -1.59}, "free_adsorbate": {"highest_filled": -7.98, "lowest_empty": -2.68}, "with_the_adsorbate_on_the_mesh": {"highest_filled": -8.04, "lowest_empty": -2.89, "shares_of_those_on_the_adsorbate": [0.04, 0.95]}}, "HSE06": {"clean_slab_over_the_whole_zone": {"highest_filled": -9.17, "lowest_empty": -1.4}, "free_adsorbate": {"highest_filled": -8.7, "lowest_empty": -2.15}, "with_the_adsorbate_on_the_mesh": {"highest_filled": -8.85, "lowest_empty": -2.31, "shares_of_those_on_the_adsorbate": [0.94, 0.95]}}}, "runs_below": "They are those on the slab with its adsorbate, and any that ran out of memory. The references' had like inputs, and are left out with their warnings. The first steps were stopped after six on purpose, which the DFT code can call a failure.", "run_times": ["relaxations with a learned potential, and not DFT (117 atoms): 22 s on one shared H100.", "search for poses with the learned potential PET-MAD-S 1.6.0 and D3 (117 atoms): 1,063 s on 16 vCPUs (AMD EPYC).", "r²SCAN+rVV10 first steps from several poses in the DFT code, 3 runs (117 atoms): 181 to 459 s each on 8 vCPUs (AMD EPYC).", "r²SCAN+rVV10 relaxation, 4 runs (117 atoms): 102 to 272 s each on 8 vCPUs (AMD EPYC).", "r²SCAN+rVV10 forces at displaced structures, for vibrations, in the DFT code (117 atoms): 1,152 s on 8 vCPUs (AMD EPYC).", "r²SCAN+rVV10 single point, 2 runs (117 atoms): 154 to 246 s each on 8 vCPUs (AMD EPYC).", "rev-vdW-DF2 and RPBE single points (117 atoms): 49 s on 8 vCPUs (AMD EPYC).", "HSE06 single point (117 atoms): 21 s on one H200.", "ωB97M-V single point (117 atoms): 26 s on one H200."]}